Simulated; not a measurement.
{"formula": "LaAg2IrO6", "space_group": "P2_1/c", "property": "lattice thermal conductivity", "of": {"temperature_K": 300}, "method": {"name": "harmonic phonons by finite displacements in r²SCAN", "program": "Our DFT code for the forces and phonopy 4.13 for the interpolation, with our own scripts for the force constants and sums", "known_error": "In our tests of r²SCAN, 11 of 136 crystals with a measured structure had an imaginary mode, and in 7 crystals whose lowest mode was at 20i to 73i cm⁻¹, VASP's lay within 9 cm⁻¹ of it."}, "notes": ["The electrons are smeared by 0.15 eV, which weakens any anomaly that comes from the Fermi surface.", "The k-points can move a metal's low modes far: in our tests a denser mesh raised one by half in one metal, and made a large imaginary one real in another.", "The spectrum is that of this magnetic state, and weak moments that the real metal lacks could hide an instability.", "Wavevectors q are in the reciprocal axes of the conventional cell.", "The values leave out spin–orbit coupling.", "The remaining notes are on the crystal's structure and ground state.", "Without a U, r²SCAN can turn an insulating oxide or halide with moments into a metal.", "The magnetic orders were compared without spin–orbit coupling, which is strong on Ir, and can change which is lowest.", "r²SCAN can give a metal moments that are too large, or that the real one lacks, and can choose the wrong order."], "structure": {"cell": {"a": 5.739, "b": 5.719, "c": 9.986, "beta": 124.67}, "sites": [["Ag", "4e", 0.2374, 0.0216, 0.7443], ["La", "2a", 0, 0, 0], ["Ir", "2d", 0.5, 0, 0.5], ["O", "4e", 0.1891, 0.071, 0.2809], ["O", "4e", 0.2449, 0.6474, 0.0377], ["O", "4e", 0.4263, 0.2123, 0.0644]], "relaxed_in": "r²SCAN", "starting_structure": "a calculated one from the Alexandria database"}, "values": {"conductivity_W_per_m_K": null}, "ground_state": {"method": "r²SCAN", "program": "our DFT code", "energy_above_hull_meV_per_atom": 89, "magnetic_order": "antiferromagnetic"}, "notes_on_the_results": {"notes": ["No conductivity was calculated, since the Boltzmann equation needs every phonon to be real.", "There are imaginary modes at 1 of the 8 wavevectors that were calculated. The lowest calculated mode is 32i cm⁻¹ at q = (1/2, 0, 0). It has 48% of its kinetic energy on Ag, 31% on O and 21% on La. O moves furthest. So in r²SCAN the crystal would distort at 0 K, but that functional can invent such a mode in a magnetic metal. In our test it gave a stable ferromagnet (hcp Co) a mode of about 250i cm⁻¹ in two codes, where PBEsol has a real one at 266 cm⁻¹."]}, "run_times": {"this_property": ["Our DFT code, r²SCAN single point, 254 runs (spin-polarised): from 39 s (40 atoms, 96 k-points) to 17 min (80 atoms, 120 k-points) on 16 vCPUs, summing to 24 h.", "phonopy, phonon spectrum and thermal properties from given force constants (20 atoms): 2 s on 4 vCPUs (AMD EPYC).", "phonopy, phonon density of states from given force constants (20 atoms): 1 s on 4 vCPUs (AMD EPYC).", "Together these used 381 vCPU-hours."]}}